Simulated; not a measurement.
{"formula": "Ca3Ga5", "space_group": "Cmcm", "property": "Bader charges", "method": {"name": "r²SCAN, with Bader's analysis of the density", "program": "our DFT code", "known_error": "In our tests on over 100 crystals, our DFT code's and VASP's mean charges of an element differed by 0.01 e in the median, and by about 0.3 e at most, in perchlorates, where our DFT code's match a calculation with all the electrons."}, "notes": ["Sites are numbered by element in the order of the structure's list, and are given only where an element's atoms differ by 0.05 e or more.", "A Bader charge is not an oxidation state: in a salt it's usually smaller, and in an alloy it also counts how the atoms share the space.", "Our own script averages the atoms' charges, and gives any maximum of the density on a bond between two like atoms of a non-metal or metalloid to those atoms.", "Electrons between the atoms, as in an electride, count as an atom's unless the density has a maximum there."], "structure": {"cell": {"a": 4.424, "b": 10.715, "c": 14.946}, "sites": [["Ca", "4c", 0, 0.1294, 0.25], ["Ca", "8f", 0, 0.4107, 0.1094], ["Ga", "4c", 0, 0.8353, 0.25], ["Ga", "8f", 0, 0.116, 0.0335], ["Ga", "8f", 0, 0.2922, 0.5996]], "relaxed_in": "r²SCAN", "starting_structure": "a calculated one from the Materials Project"}, "values": {"mean_charges_e": {"Ca": 1.34, "Ga": -0.8}, "charges_of_unlike_sites_e": {"Ga1": -1.33, "Ga2": -0.63, "Ga3": -0.71}, "mean_basin_volumes_Å3": {"Ca": 14.9, "Ga": 26.5}}, "ground_state": {"method": "r²SCAN", "program": "our DFT code", "energy_above_hull_meV_per_atom": 0, "magnetic_order": "none"}, "run_times": {"this_property": ["Our DFT code, r²SCAN single point with Bader charges (16 atoms, 288 k-points): 19 s on 16 vCPUs (AMD EPYC)."]}}